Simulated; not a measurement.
{"material": "amorphous SiO₂/largely crystalline HfO₂ with an oxide layer of 75% Gd and 25% Sr", "family": "dipole layers between amorphous silica and largely crystalline hafnia", "design": {"dopant": "Sr", "codopant": "Gd", "share": 75}, "added_cations_1e14_per_cm2": {"Gd": 5.44, "Sr": 1.81}, "method": "Learned potentials made this structure. NEP89 quenched the two films, and PET-MAD relaxed them, and then, with every mass set to 25 u, melted the middle of the stack at 5000 K, held it at 3200 K for 4.5 ps, cooled it to 1400 K in 9 ps and then to 100 K, and relaxed it. r²SCAN in VASP at 420 eV (PAW, Γ point, dipole correction) then relaxed it for up to 12 steps, towards 0.12 eV/Å. Atoms tagged 0 stayed where the potentials put them, and those tagged 2 moved as one body. A threshold shift is the vacuum step of a blank, which is the same stack with a layer of HfO₂, less this stack's. The learned potential is poor for open 4f shells, so it melted Y in place of Gd, and only the DFT relaxation tells the two apart. There Gd is trivalent, with its 4f electrons held in the core, so their levels are left out of the gap. Our DFT code has no PAW file of Eu, Gd or Yb with 4f in the core, so VASP calculated these cells. The undoped ones are our DFT code's.", "check_against_measurements": "This method missed its check: for six elements, differences between mean shifts were 0.32 V off, where 0.25 was allowed and predicting no change gives 0.44. That supports a large change's direction, and not its size. The other quantities are unchecked. Measured with Gd alone, in other stacks: about −0.35 V from a cap of unknown dose, though +0.11 V without the gate's silicon overlayer (Caraveo-Frescas et al., Applied Physics Letters, 2012). Measured with Sr alone, in other stacks: the most negative of five caps of unknown dose (Kirsch et al., Applied Physics Letters, 2008), whose shifts were 0.25 to 0.6 V in size (Sivasubramani et al., VLSI Symposium 2007).", "limits": "There is no silicon channel, gate metal or fixed charge, and the layer was put at the interface by hand. The potentials have no explicit long-range electrostatics. PET-MAD's energies favour large dipoles more than r²SCAN's do, so it probably exaggerates differences between layers. The slab's free faces can set its gap. The melt's height is fixed by an assumed volume for each oxide, which the added thickness mostly repeats.", "note": "This is one small glass. Its step scatters from glass to glass by 0.6 to 1.2 V, depending on the layer, so only the mean of many is a prediction. A state's shares are of its weight inside VASP's PAW spheres, and another division would give other shares.", "zero_of_the_shifts": "The blank only adds HfO₂ to HfO₂, which should shift nothing, yet its vacuum step lies 0.26 ± 0.05 V from that of the stack with no layer, for an unknown cause. So the zero of these shifts is unsure by about that much, and those from the blank were mostly more negative than the measured ones.", "threshold_shift_of_all_cells_V": {"mean": -0.618, "standard_error": 0.074, "cells": 128, "mean_from_the_stack_with_no_layer": -0.353}, "r2SCAN": {"vacuum_step_hafnia_less_silica_eV": -0.741, "slab_gap_eV": 3.478, "highest_filled_state_shares": {"Si": 0.0, "O": 0.89, "Hf": 0.01, "Gd": 0.08, "Sr": 0.02}, "lowest_empty_state_shares": {"Si": 0.0, "O": 0.14, "Hf": 0.86, "Gd": 0.0, "Sr": 0.0}, "threshold_shift_V": -0.885, "largest_force_left_eV_per_angstrom": 0.166, "dopants": {"Gd": {"effective_coordination_number": 4.67, "oxygen_bond_angstrom": 2.244, "share_of_its_oxygens_on_Si": 0.67, "share_of_its_oxygens_on_Hf": 0.33}, "Sr": {"effective_coordination_number": 5.07, "oxygen_bond_angstrom": 2.544, "share_of_its_oxygens_on_Si": 0.36, "share_of_its_oxygens_on_Hf": 0.45}}, "Si_O_Si_bridges": 41, "oxygens_on_one_Si": 14, "O_O_bonds": 0}, "structure_from_the_learned_potentials": {"cell_angstrom": [10.5, 10.5, 29.0], "elements": "Si Si O O Si O O Si O Si Si Si O O O O Si Si O O O O Si O O O O O Si O Si O O O O O Si O Si O Si O O O O O O O O O Si O Si Si Si Si O Si O O O O O Si Si O O O O O O Si O O O O O O Hf O O O O O Hf O O Hf O Hf O O Hf O O O Hf Hf O Hf Hf O O Hf O O O O Hf Hf O Hf Hf Hf O O O O Hf O O O O O O O Hf O Hf Hf O O Hf O O O O Hf Hf Hf O Hf O O Gd O O O Gd O O Sr O O O Gd O Gd Gd O O Gd Sr", "tags": "1001111011100101110100101010010110101001110001111110100011100001001110101122122121122222211111211212222112122221212111122211111121222121212111221111111111111111111", "positions_angstrom": [[9.177, 2.101, 16.547], [10.06, 7.42, 6.215], [2.42, 7.739, 7.353], [3.786, 8.003, 9.585], [9.232, 0.656, 13.954], [0.831, 3.426, 9.467], [6.364, 5.394, 10.357], [6.4, 3.985, 6.761], [6.23, 0.525, 10.995], [3.669, 3.184, 12.71], [8.794, 2.08, 11.21], [7.18, 6.887, 5.908], [9.618, 8.591, 7.266], [4.169, 1.741, 12.08], [2.889, 2.609, 8.277], [0.853, 9.394, 9.831], [1.226, 2.671, 10.85], [7.706, 4.64, 9.597], [6.654, 5.325, 5.818], [8.708, 5.833, 9.798], [2.307, 5.9, 5.557], [6.117, 7.909, 5.178], [4.903, 5.132, 11.01], [0.992, 3.598, 6.751], [4.111, 4.277, 9.906], [8.722, 7.001, 5.349], [6.838, 8.301, 15.778], [6.251, 1.048, 8.325], [8.091, 9.01, 7.631], [6.349, 2.282, 13.266], [3.432, 8.661, 8.203], [1.874, 1.16, 10.508], [0.939, 9.382, 12.534], [0.709, 1.144, 8.199], [10.303, 2.52, 11.553], [4.889, 4.062, 7.331], [7.956, 8.156, 14.456], [2.571, 5.163, 8.032], [4.986, 8.916, 5.803], [1.759, 7.311, 11.157], [1.568, 0.159, 9.178], [8.527, 1.168, 12.553], [0.806, 8.001, 5.311], [0.138, 6.085, 6.975], [6.625, 2.439, 6.18], [5.273, 10.388, 13.496], [8.545, 1.084, 9.934], [8.434, 1.383, 15.244], [2.232, 3.361, 11.908], [7.244, 7.804, 13.06], [3.328, 7.735, 11.11], [2.778, 10.134, 8.196], [0.618, 8.506, 11.227], [1.266, 2.675, 8.086], [3.678, 4.028, 8.397], [6.469, 0.862, 6.7], [4.319, 6.528, 11.51], [5.67, 1.056, 12.492], [7.947, 3.375, 10.649], [7.447, 4.266, 7.96], [7.717, 10.283, 6.644], [4.834, 8.659, 7.409], [3.55, 8.438, 5.116], [7.085, 0.438, 9.621], [1.484, 5.181, 6.806], [7.299, 7.582, 7.394], [4.796, 4.278, 12.363], [7.564, 9.379, 9.179], [8.872, 9.582, 14.266], [5.354, 0.035, 5.775], [3.647, 9.028, 11.935], [2.321, 7.546, 5.738], [3.933, 4.365, 18.147], [8.015, 4.305, 20.037], [3.634, 4.331, 23.833], [6.079, 7.825, 23.88], [7.67, 0.789, 20.206], [6.399, 6.073, 22.068], [7.516, 0.825, 22.348], [10.386, 5.393, 18.581], [3.678, 6.07, 21.872], [7.877, 6.161, 17.93], [2.851, 7.865, 20.178], [8.933, 9.573, 21.871], [7.516, 4.324, 22.354], [8.887, 7.825, 23.829], [3.633, 0.826, 23.823], [2.267, 7.822, 22.35], [6.074, 0.82, 23.873], [1.619, 4.235, 18.26], [4.947, 0.874, 19.781], [10.185, 0.763, 20.17], [9.119, 9.546, 19.737], [5.336, 6.611, 18.529], [8.88, 0.827, 23.825], [2.458, 9.685, 18.205], [1.252, 7.965, 18.464], [10.181, 6.073, 23.457], [10.302, 7.769, 19.909], [2.268, 4.324, 22.354], [4.932, 9.571, 23.452], [6.398, 2.575, 22.066], [1.153, 9.574, 22.07], [6.181, 4.686, 18.252], [2.547, 2.265, 17.962], [6.078, 4.32, 23.884], [3.384, 7.942, 15.404], [8.926, 2.578, 21.872], [4.93, 6.072, 23.46], [2.264, 0.825, 22.353], [3.677, 2.581, 21.874], [8.985, 6.158, 19.74], [7.519, 7.823, 22.354], [4.112, 2.788, 19.635], [1.148, 6.072, 22.063], [0.009, 9.686, 18.272], [9.039, 7.056, 14.918], [7.701, 7.819, 20.079], [8.967, 2.416, 19.797], [8.885, 4.331, 23.83], [3.68, 9.571, 21.868], [1.147, 2.574, 22.063], [2.462, 0.807, 20.244], [5.268, 9.306, 18.291], [2.501, 4.271, 20.235], [0.234, 2.875, 19.027], [1.094, 0.893, 18.686], [7.834, 9.615, 18.147], [10.18, 9.572, 23.459], [3.791, 5.933, 19.73], [0.829, 7.821, 23.88], [0.823, 0.825, 23.882], [4.929, 2.573, 23.459], [2.375, 6.226, 18.291], [0.828, 4.321, 23.88], [5.934, 4.554, 16.306], [3.636, 7.824, 23.822], [3.76, 9.731, 19.71], [10.178, 2.574, 23.457], [6.771, 7.962, 17.829], [5.19, 4.458, 20.219], [6.417, 0.694, 18.344], [6.403, 9.572, 22.06], [8.926, 6.075, 21.872], [6.438, 2.658, 15.346], [9.627, 8.023, 11.236], [8.304, 1.784, 17.898], [0.152, 1.497, 16.785], [4.663, 9.598, 15.429], [0.543, 7.4, 16.772], [8.844, 3.635, 16.201], [0.968, 8.865, 14.998], [0.284, 1.07, 14.104], [3.417, 3.199, 14.288], [5.746, 0.92, 16.467], [2.667, 0.137, 12.756], [5.955, 2.707, 18.535], [1.863, 2.147, 15.53], [7.721, 7.42, 10.979], [1.31, 4.337, 16.282], [2.787, 0.265, 14.945], [9.761, 5.665, 16.382], [3.629, 5.673, 15.896]]}, "structure_after_r2SCAN": {"cell_angstrom": [10.5, 10.5, 29.0], "elements": "Si Si O O Si O O Si O Si Si Si O O O O Si Si O O O O Si O O O O O Si O Si O O O O O Si O Si O Si O O O O O O O O O Si O Si Si Si Si O Si O O O O O Si Si O O O O O O Si O O O O O O Hf O O O O O Hf O O Hf O Hf O O Hf O O O Hf Hf O Hf Hf O O Hf O O O O Hf Hf O Hf Hf Hf O O O O Hf O O O O O O O Hf O Hf Hf O O Hf O O O O Hf Hf Hf O Hf O O Gd O O O Gd O O Sr O O O Gd O Gd Gd O O Gd Sr", "tags": "1001111011100101110100101010010110101001110001111110100011100001001110101122122121122222211111211212222112122221212111122211111121222121212111221111111111111111111", "positions_angstrom": [[9.026, 1.923, 16.353], [10.06, 7.42, 6.215], [2.42, 7.739, 7.353], [3.808, 8.004, 9.577], [9.197, 0.473, 13.815], [0.83, 3.437, 9.462], [6.333, 5.344, 10.325], [6.4, 3.985, 6.761], [6.21, 0.402, 10.922], [3.69, 3.099, 12.639], [8.76, 2.04, 11.169], [7.18, 6.887, 5.908], [9.618, 8.591, 7.266], [4.159, 1.703, 11.908], [2.889, 2.609, 8.277], [0.847, 9.356, 9.761], [1.175, 2.674, 10.852], [7.691, 4.599, 9.597], [6.654, 5.325, 5.818], [8.697, 5.783, 9.79], [2.307, 5.9, 5.557], [6.117, 7.909, 5.178], [4.886, 5.103, 11.007], [0.992, 3.598, 6.751], [4.087, 4.24, 9.914], [8.722, 7.001, 5.349], [6.775, 8.147, 15.626], [6.251, 1.048, 8.325], [8.091, 9.01, 7.631], [6.388, 2.241, 13.024], [3.432, 8.661, 8.203], [1.793, 1.152, 10.496], [0.87, 9.267, 12.442], [0.709, 1.144, 8.199], [10.243, 2.557, 11.54], [4.889, 4.062, 7.331], [7.861, 8.024, 14.3], [2.571, 5.163, 8.032], [4.986, 8.916, 5.803], [1.714, 7.235, 11.031], [1.549, 0.146, 9.162], [8.535, 1.0, 12.41], [0.806, 8.001, 5.311], [0.138, 6.085, 6.975], [6.625, 2.439, 6.18], [5.219, 10.389, 13.415], [8.547, 1.085, 9.849], [8.331, 1.18, 15.056], [2.205, 3.309, 11.927], [7.1, 7.773, 12.908], [3.278, 7.688, 11.074], [2.778, 10.134, 8.196], [0.563, 8.426, 11.116], [1.266, 2.675, 8.086], [3.678, 4.028, 8.397], [6.469, 0.862, 6.7], [4.28, 6.493, 11.474], [5.636, 0.998, 12.366], [7.886, 3.321, 10.625], [7.447, 4.266, 7.96], [7.717, 10.283, 6.644], [4.834, 8.659, 7.409], [3.55, 8.438, 5.116], [7.094, 0.417, 9.586], [1.484, 5.181, 6.806], [7.299, 7.582, 7.394], [4.768, 4.258, 12.364], [7.563, 9.369, 9.151], [8.84, 9.402, 14.12], [5.354, 0.035, 5.775], [3.539, 8.975, 11.936], [2.321, 7.546, 5.738], [3.781, 4.241, 17.946], [7.834, 4.174, 19.787], [3.456, 4.192, 23.577], [5.901, 7.686, 23.624], [7.498, 0.665, 19.982], [6.221, 5.934, 21.812], [7.338, 0.686, 22.092], [10.233, 5.24, 18.404], [3.5, 5.931, 21.616], [7.739, 6.033, 17.727], [2.664, 7.735, 19.935], [8.754, 9.434, 21.615], [7.338, 4.185, 22.098], [8.708, 7.686, 23.573], [3.455, 0.687, 23.567], [2.089, 7.683, 22.094], [5.896, 0.682, 23.617], [1.446, 4.117, 18.08], [4.748, 0.733, 19.527], [9.998, 0.643, 19.948], [8.953, 9.426, 19.512], [5.193, 6.475, 18.362], [8.702, 0.688, 23.569], [2.291, 9.545, 17.96], [1.085, 7.83, 18.276], [10.002, 5.934, 23.201], [10.111, 7.64, 19.681], [2.089, 4.185, 22.098], [4.754, 9.432, 23.196], [6.22, 2.436, 21.81], [0.974, 9.435, 21.814], [6.045, 4.551, 18.096], [2.394, 2.142, 17.792], [5.9, 4.181, 23.628], [3.239, 7.774, 15.23], [8.748, 2.439, 21.616], [4.752, 5.932, 23.204], [2.086, 0.686, 22.096], [3.499, 2.442, 21.618], [8.827, 6.028, 19.508], [7.341, 7.684, 22.098], [3.96, 2.657, 19.411], [0.97, 5.933, 21.807], [-0.141, 9.557, 18.084], [8.912, 6.859, 14.64], [7.522, 7.686, 19.835], [8.794, 2.288, 19.566], [8.706, 4.192, 23.574], [3.502, 9.432, 21.612], [0.969, 2.434, 21.807], [2.277, 0.631, 20.016], [5.108, 9.16, 18.059], [2.333, 4.136, 20.004], [0.06, 2.739, 18.814], [0.913, 0.762, 18.498], [7.67, 9.486, 17.949], [10.001, 9.433, 23.203], [3.629, 5.8, 19.501], [0.651, 7.682, 23.624], [0.645, 0.686, 23.625], [4.751, 2.434, 23.203], [2.201, 6.086, 18.082], [0.649, 4.182, 23.624], [5.819, 4.456, 16.157], [3.458, 7.685, 23.566], [3.582, 9.594, 19.46], [10.0, 2.435, 23.201], [6.63, 7.818, 17.679], [5.013, 4.324, 20.006], [6.256, 0.558, 18.148], [6.225, 9.433, 21.804], [8.748, 5.936, 21.615], [6.299, 2.559, 15.162], [9.56, 7.992, 11.077], [8.151, 1.618, 17.7], [0.011, 1.357, 16.614], [4.576, 9.426, 15.298], [0.339, 7.266, 16.613], [8.659, 3.444, 15.98], [0.939, 8.705, 14.872], [0.245, 0.921, 13.965], [3.502, 2.994, 14.224], [5.63, 0.798, 16.296], [2.534, 0.14, 12.686], [5.806, 2.575, 18.341], [1.803, 2.027, 15.449], [7.613, 7.439, 10.838], [1.17, 4.204, 16.098], [2.716, 0.119, 14.867], [9.591, 5.489, 16.145], [3.521, 5.518, 15.722]]}, "run_times": ["melt and quench of 2 cells with the learned potential PET-MAD, 64 runs (163 atoms): 2,127 to 6,183 s each on 4 vCPUs (AMD EPYC, Intel Xeon).", "r²SCAN relaxation in VASP, 128 runs (163 atoms): 764 to 6,133 s each on 16 vCPUs (AMD EPYC, Intel Xeon).", "HSE06 single point in VASP, 4 runs (163 atoms): 1,410 to 1,821 s each on 16 vCPUs (AMD EPYC, Intel Xeon)."]}